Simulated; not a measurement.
{"formula": "CaZrSb", "space_group": "P4/nmm", "property": "optical response and colour of a metal", "method": {"name": "r²SCAN+rVV10", "program": "dft", "known_error": "In our tests on 21 metals, its reflectance near 633 nm missed the measured one by 4 percentage points in the median, but by 19 to 28 in copper, TiN and AuAl₂, and in an earlier test by 38 in VN."}, "notes": ["The spectrum is that of independent particles, without local fields or spin–orbit coupling. The free electrons' damping isn't calculated, but taken as 0.1 eV. The transitions between bands are smeared by 0.1 eV, and their lifetimes, which would smooth peaks and dips, are left out.", "A reflectance is a flat surface's at normal incidence, and the colour is that of its mirror reflection in daylight. They and ε are means over polarisations. The film is free-standing and has that mean ε, and the sunlight is AM1.5G. The sphere is far smaller than the wavelength, and a value for a range is a mean over photon energy. The dip is the lowest clear local minimum from 390 to 750 nm, and its place is only rough.", "The lowest plasmon is taken as the first energy at which ε₁ rises through zero with an ε₂ under 2, or under 5 if that zero is sharp. The strongest peak of energy loss can lie far higher. Over 8 eV ε₁ often grazes zero, so the plasmon can be many eV wide, and another zero could have counted. Its energy hasn't been tested against measurement."], "values": {"unscreened_plasma_energy_of_free_electrons_eV": 2.68, "least_unscreened_plasma_energy_over_polarisations_eV": 0.57, "polarisation_of_plasmon_and_onset": "across c", "lowest_plasmon_eV": 14.9, "interband_onset_eV": 0.49, "reflectance_percent": {"450 nm": 39, "550 nm": 36, "633 nm": 34, "650 nm": 38}, "permittivity_at_633_nm": {"ε1": 3.0, "ε2": 8.8}, "dip_in_reflectance": {"wavelength_nm": 600, "reflectance_percent": 30}, "interband_ε2": {"0.5 eV": 0.84, "0.75 eV": 6.5, "1 eV": 10, "1.25 eV": 17, "1.5 eV": 17, "2 eV": 7.8, "3 eV": 14, "5 eV": 8.1}, "colour_CIELAB": {"L*": 66, "a*": -3, "b*": -5, "C*": 5}, "sunlight_absorbed_by_an_opaque_piece_percent": 58, "daylight_through_a_10_nm_film_percent": 42, "width_of_hyperbolic_range_eV": 0.26, "absorption_of_a_small_sphere_in_water_um2_per_um3": {"400 to 700 nm": 12, "700 to 1350 nm": 5.3}, "mean_interband_ε2_from_800_to_2500_nm": 11}, "structure": {"origin_choice": 2, "cell": {"a": 4.379, "c": 8.279}, "sites": [["Ca", "2c", 0.25, 0.25, 0.3446], ["Zr", "2a", 0.75, 0.25, 0], ["Sb", "2c", 0.25, 0.25, 0.7418]], "relaxed_in": "r²SCAN+rVV10", "starting_structure": "a calculated one from the Open Quantum Materials Database"}, "ground_state": {"method": "r²SCAN+rVV10", "program": "dft", "energy_above_hull_meV_per_atom": 21, "magnetic_order": "none"}, "notes_on_the_results": {"notes": ["The free electrons' plasma energy is 2.68 eV (3.3 across c and 0.6 along c). The plasmon is given for light polarised across c, where the crystal conducts best. That polarisation's ε₁ first rises through zero at 0.63 eV, but with an ε₂ of 8.5 that is too damped to count as a plasmon. The lowest zero that is sharp, or has little loss, is the plasmon at 14.90 eV.", "Up to 8 eV, the mean ε₂ of the transitions between bands has local peaks of 17 at 1.4 eV and 15 at 3.1 eV. For light polarised across c, the ε₂ of the transitions between bands first reaches 1 at 0.49 eV. A clear window, in which it stays under 1 just above the plasmon, is looked for only where the plasmon lies under 5 eV.", "At 633 nm, by axis, ε is 2.5 + 10i across c and 4.0 + 5.6i along c. Depending on the polarisation, it reflects 39% across c and 26% along c, a contrast of 13 points.", "Between 0.5 and 5 eV, a small sphere of it in water absorbs with its most prominent peak at 1.92 eV, where its cross-section for each volume is 15 μm² per μm³ and ε is 3.3 + 6.5i for the polarisation that absorbs most. By 5 eV that cross-section has risen further, to 48. The sphere's plasmon needs ε₁ near −3.5 and a small ε₂.", "From 0.3 eV, the lowest energy that is looked at, to 0.56 eV the crystal is hyperbolic: ε₁ is negative for one polarisation and positive for another, and in both larger in size than ε₂. The loss matters least at 0.38 eV, where ε is −47 + 18i across c and 15 + 0.72i along c. Its upper end is set by the negative ε₁, and just beyond it ε is −7.0 + 8.0i across c."]}, "run_times": {"this_property": ["r²SCAN+rVV10 single point with independent-particle optics (6 atoms, 384 k-points, 192-point k-mesh for the optics, 103 bands, k·p interpolation between the k-points): 37 s on 4 vCPUs (AMD EPYC)."]}}